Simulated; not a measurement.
{"formula": "Sc4Zr2N3S3", "space_group": "C2/c", "property": "relaxed structure and formation energy", "method": {"name": "r²SCAN", "program": "dft", "known_error": "On compounds other than oxides and halides in our tests, it missed measured formation enthalpies by 0.06 eV per atom and volumes by 1.6% on average. Its competing phases and elements may have used any of our builds. Put on one zero, their energies agreed within 0.13 meV per atom in nine of ten, but about one magnetic run in fifty ended in another state."}, "notes": ["A learned potential took the relaxation's first steps, and DFT finished it. No distortion of lower symmetry was looked for, except any that an order of spins or orbitals brings, so the crystal may be unstable against one.", "The hull is built from a list of measured and predicted phases of these elements, in the same method. Most of those were relaxed by a learned potential and then loosely by DFT, which in a few left the potential's cell as it was.", "In our tests the cohesive energies of 22 transition metals missed by 0.4 eV per atom on average, and a compound carries its elements' errors in proportion.", "The states at the Fermi level are averaged over about 0.1 eV.", "A label such as Sc1 counts that element's sites, in the structure's order.", "Our list of phases has no other structure of this formula, so none was compared."], "structure": {"cell": {"a": 10.094, "b": 5.839, "c": 12.3, "beta": 105.86}, "sites": [["Sc", "8f", 0.1166, 0.0806, 0.1003], ["Sc", "8f", 0.2153, 0.0848, 0.3997], ["Zr", "8f", 0.0509, 0.4164, 0.902], ["N", "4c", 0.25, 0.25, 0], ["N", "8f", 0.0849, 0.2449, 0.4999], ["S", "4e", 0, 0.9179, 0.25], ["S", "8f", 0.1675, 0.4155, 0.2497]], "relaxed_in": "r²SCAN", "before_relaxation": {"source": "a calculated one from the Open Quantum Materials Database", "space_group": "C2/c", "cell": {"a": 10.039, "b": 5.802, "c": 12.401, "beta": 105.65}, "sites": [["Sc", "8f", 0.1167, 0.0811, 0.1003], ["Sc", "8f", 0.2154, 0.0852, 0.3998], ["Zr", "8f", 0.0508, 0.4157, 0.9006], ["N", "4c", 0.25, 0.25, 0], ["N", "8f", 0.0849, 0.2453, 0.5], ["S", "4e", 0, 0.9202, 0.25], ["S", "8f", 0.1684, 0.4156, 0.2497]]}}, "values": {"formation_energy_eV_per_atom": -2.045, "energy_above_hull_meV_per_atom": 47, "cohesive_energy_eV_per_atom": 6.27, "band_gap_eV": 0.0, "states_at_fermi_level_per_eV_per_atom": 0.26, "unenhanced_sommerfeld_coefficient_mJ_per_K2_per_mol_of_atoms": 0.61, "density_g_per_cm3": 4.77, "volume_Å3_per_atom": 14.53, "magnetic_order": "none", "dimensions_of_bonding": 3, "is_polar": false, "nearest_neighbours_Å": {"Sc–N": 2.24, "Zr–N": 2.26, "Sc–S": 2.62}, "neighbours": {"Sc1 and Sc2": "3 N at 2.24 to 2.29 Å, 3 S at 2.62 to 2.64 Å, 6 Sc at 3.06 to 3.54 Å and 4 Zr at 3.06 to 3.39 Å [ScN₃S₃ octahedron, angles 79 to 96°]", "Zr": "3 N (1 at 2.26 and 2 at 2.29 Å), 3 S (1 at 2.65 and 2 at 2.66 Å), 2 Zr at 3.03 and 3.60 Å and 8 Sc at 3.06 to 3.39 Å [ZrN₃S₃ octahedron, angles 79 to 97°]", "N1": "2 Zr at 2.26 Å and 4 Sc at 2.29 Å", "N2": "4 Sc (2 at 2.24 and 2 at 2.28 Å) and 2 Zr at 2.29 Å", "S1 and S2": "4 Sc at 2.62 to 2.64 Å and 2 Zr at 2.65 to 2.66 Å"}, "lowest_mixture_of_other_formulas": [{"formula": "ScZrN2", "space_group": "P4/mmm", "share_of_atoms": 0.5, "formation_energy_eV_per_atom": -2.106, "structure_is_from": "OQMD"}, {"formula": "ScS", "space_group": "P6_3/mmc", "share_of_atoms": 0.417, "formation_energy_eV_per_atom": -2.123, "structure_is_by_analogy": true}, {"formula": "ZrS", "space_group": "P-6m2", "share_of_atoms": 0.083, "formation_energy_eV_per_atom": -1.859, "structure_is_by_analogy": true}], "energy_above_that_mixture_meV_per_atom": 47}, "notes_on_the_results": {"notes": ["Through its 3 N and 3 S, each Sc shares a face with 1 Sc, edges with 5 Sc and 4 Zr, and corners with 5 Sc (Sc–N/S–Sc 136 to 180°) and 4 Zr. Through its 3 N and 3 S, Zr shares a face with 1 Zr, edges with 8 Sc and 1 Zr, and corners with 8 Sc and 1 Zr (Zr–N–Zr 180°).", "The formation energy is relative to hcp Sc (ferromagnetic in r²SCAN, unlike the real metal; the moments lower that metal by about 40 meV per Sc atom), ω-Zr (lower in r²SCAN than its usual form), N₂ molecules and orthorhombic S₈.", "No lower state came from starting with parallel or opposed spins."]}, "run_times": {"relaxation_and_ground_state": ["The learned potential PET-MAD, first guess at the structure, which DFT may not use (24 atoms): 14 s on 4 vCPUs (AMD EPYC).", "r²SCAN single point (24 atoms, 30 k-points, spin-polarised): 34 s on 4 vCPUs (AMD EPYC).", "r²SCAN single point, 11 runs: from 5 s (24 atoms, 96 k-points, light settings) to 49 s (48 atoms, 50 k-points, spin-polarised, light settings) on 16 vCPUs (AMD EPYC), summing to 4.3 min.", "r²SCAN relaxation (24 atoms, 144 k-points, 5 steps): 22 s on 16 vCPUs (AMD EPYC).", "r²SCAN single point with band energies (24 atoms, 144 k-points, bands at 202 k-points): 38 s on 16 vCPUs (AMD EPYC).", "Together these used 89 vCPU-minutes."]}}